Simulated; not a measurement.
{"formula": "PrFe4P12", "space_group": "Im-3", "property": "the elastic constants, and the bulk, shear and Young's moduli, in a hybrid", "method": {"name": "small strains in a hybrid, starting from the crystal as relaxed in HSEsol", "program": "dft", "run_in": "HSEsol", "in_general": "The crystal is strained slightly along each independent direction, in the hybrid that relaxed it and its own magnetic order. Each cell's atoms are relaxed on a coarse k-mesh, and r²SCAN's change of stress on a fine one corrects for that, except in a magnetic or correlated insulator, or where a strain nearly closes r²SCAN's gap. The moduli are Hill's means at 0 K. The DFT code relaxes the crystal and each strained cell's atoms, and gives the stresses. Our own scripts combine them and fit the constants.", "caveats": ["Those differ slightly, which adds to the error of any difference between the runs, and can by itself fail a check.", "Our PAW files hold the 4f electrons of Pr in the core, as those of a trivalent ion, so its 4f moments and levels are left out unless a method treats that shell by name."]}, "caution": "Some of these results are doubtful; see the notes after them.", "values": {"bulk_modulus_in_GPa": 183, "shear_modulus_in_GPa": 140, "Young's_modulus_in_GPa": 334}, "structure": {"cell": {"a": 7.693}, "sites": [["Pr", "2a", 0, 0, 0], ["Fe", "8c", 0.25, 0.25, 0.25], ["P", "24g", 0, 0.1509, 0.3543]], "relaxed_in": "HSEsol", "starting_structure": "a measured one from the Crystallography Open Database"}, "notes_on_the_results": {"notes": ["The DFT code strained the relaxed crystal in HSEsol. Its largest moment is 0.08 μB. Its stresses are corrected for a coarse k-mesh by runs of r²SCAN. r²SCAN has next to no gap there, so that correction is rough.", "Elastic constants in GPa (atoms relaxed under strains of about 2%): C₁₁ = 382, C₁₂ = 84.0, C₄₄ = 134.", "A polycrystal, by Hill's mean: bulk modulus 183 GPa, shear modulus 140 GPa, Young's modulus 334 GPa, Poisson's ratio 0.20.", "With 64 k-points on the coarse mesh in place of 32, the bulk and shear moduli are 183 and 139 GPa, and single strains' stiffnesses move by up to 2%.", "Held at the hybrid's lattice and not its own, and with its atoms relaxed, r²SCAN gives a bulk modulus of 197 GPa and a shear modulus of 141 GPa."], "on_the_method": {"caveats": ["The DFT code strained the relaxed crystal in HSEsol. Its largest moment is 0.08 μB. Its stresses are corrected for a coarse k-mesh by runs of r²SCAN.", "r²SCAN has next to no gap there, so that correction is rough.", "With 64 k-points on the coarse mesh in place of 32, the bulk and shear moduli are 183 and 139 GPa, and single strains' stiffnesses move by up to 2%."]}}, "run_times": {"this_calculation": ["r²SCAN relaxation in a fixed cell for the elastic constants, 6 runs (17 atoms, 9×9×9 k-mesh, spin-polarised): from 67 s (3 steps) to 6.4 min (5 steps) on 16 vCPUs, summing to 23 min.", "HSEsol relaxation in a fixed cell for the elastic constants, 6 runs (17 atoms, 32 k-points, spin-polarised): from 1.9 min (3 steps) to 22 min (5 steps) on 16 vCPUs (AMD EPYC), summing to 53 min.", "r²SCAN single point for the elastic constants, 5 runs (17 atoms): from 12 s (32 k-points) to 19 s (4×4×4 k-mesh) on 4 vCPUs (Intel Xeon), summing to 79 s.", "r²SCAN single point for the elastic constants, 3 runs (17 atoms, 9×9×9 k-mesh): 5 to 26 s each on 16 vCPUs (AMD EPYC), summing to 51 s.", "HSEsol single point for the elastic constants, 2 runs (17 atoms, 4×4×4 k-mesh): 74 s to 1.7 min each on 16 vCPUs (AMD EPYC).", "Together these used 21 vCPU-hours."]}}